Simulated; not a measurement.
{"formula": "Li3La3InSi2", "space_group": "P-62m", "property": "relaxed structure and formation energy", "method": {"name": "r²SCAN", "program": "dft", "known_error": "On alloys and other crystals with few anions or none in our tests, it missed measured formation enthalpies by 0.05 eV per atom and volumes by 1.5% on average. Its competing phases and elements may have used any of our builds. Put on one zero, their energies agreed within 0.13 meV per atom in nine of ten, but about one magnetic run in fifty ended in another state."}, "notes": ["A learned potential took the relaxation's first steps, and DFT finished it. No distortion of lower symmetry was looked for, except any that an order of spins or orbitals brings, so the crystal may be unstable against one.", "The hull is built from a list of measured and predicted phases of these elements, in the same method. Most of those were relaxed by a learned potential and then loosely by DFT, which in a few left the potential's cell as it was.", "The states at the Fermi level are averaged over about 0.1 eV.", "Our list of phases has no other structure of this formula, so none was compared."], "structure": {"cell": {"a": 7.707, "c": 4.379}, "sites": [["Li", "3f", 0.2533, 0, 0], ["La", "3g", 0.5668, 0, 0.5], ["In", "1b", 0, 0, 0.5], ["Si", "2c", "1/3", "2/3", 0]], "relaxed_in": "r²SCAN", "before_relaxation": {"source": "a guess, made by putting other elements into another crystal's structure, and relaxing or resizing it with learned potentials", "space_group": "P-62m", "cell": {"a": 7.603, "c": 4.353}, "sites": [["Li", "3f", 0.2503, 0, 0], ["La", "3g", 0.5681, 0, 0.5], ["In", "1b", 0, 0, 0.5], ["Si", "2c", "1/3", "2/3", 0]]}}, "values": {"formation_energy_eV_per_atom": -0.587, "energy_above_hull_meV_per_atom": 0, "cohesive_energy_eV_per_atom": 3.73, "band_gap_eV": 0.0, "states_at_fermi_level_per_eV_per_atom": 0.28, "unenhanced_sommerfeld_coefficient_mJ_per_K2_per_mol_of_atoms": 0.66, "density_g_per_cm3": 4.49, "volume_Å3_per_atom": 25.03, "magnetic_order": "none", "dimensions_of_bonding": 3, "is_polar": false, "nearest_neighbours_Å": {"Li–In": 2.93, "Li–Si": 2.93, "La–Si": 3.16}, "neighbours": {"Li": "2 Si at 2.93 Å, 2 In at 2.93 Å, 6 La (2 at 3.26 and 4 at 3.64 Å) and 2 Li at 3.38 Å", "La": "4 Si at 3.16 Å, 6 Li (2 at 3.26 and 4 at 3.64 Å), 1 In at 3.34 Å and 4 La at 3.96 Å", "In": "6 Li at 2.93 Å and 3 La at 3.34 Å", "Si": "3 Li at 2.93 Å and 6 La at 3.16 Å"}, "lowest_mixture_of_other_formulas": [{"formula": "LiLaSi", "space_group": "P-62m", "share_of_atoms": 0.667, "formation_energy_eV_per_atom": -0.617, "structure_is_by_analogy": true}, {"formula": "Li2LaIn", "space_group": "Fm-3m", "share_of_atoms": 0.222, "formation_energy_eV_per_atom": -0.405, "structure_is_from": "the Materials Project"}, {"formula": "LaIn", "space_group": "I4/mmm", "share_of_atoms": 0.111, "formation_energy_eV_per_atom": -0.66, "structure_is_from": "our own calculations"}], "energy_above_that_mixture_meV_per_atom": -12}, "notes_on_the_results": {"notes": ["The formation energy is relative to bcc Li, double hcp La, tetragonal In and diamond Si.", "The relaxed crystal is itself among the listed phases, one built by analogy with a form of Li₃La₃GeSi₂.", "No lower state came from starting with parallel spins."]}, "run_times": {"relaxation_and_ground_state": ["The learned potential PET-MAD, first guess at the structure, which DFT may not use (9 atoms): 7 s on 4 vCPUs (AMD EPYC).", "r²SCAN single point, 5 runs (9 atoms): from 6 s (200 k-points, light settings) to 10 s (200 k-points, spin-polarised, light settings) on 4 vCPUs (AMD EPYC), summing to 45 s.", "r²SCAN relaxation (9 atoms, 225 k-points, 5 steps): 11 s on 4 vCPUs (AMD EPYC).", "r²SCAN relaxation (9 atoms, 539 k-points, 4 steps): 9 s on 16 vCPUs (AMD EPYC).", "r²SCAN single point with band energies (9 atoms, 225 k-points, bands at 116 k-points): 5 s on 16 vCPUs (AMD EPYC).", "Together these used 7.9 vCPU-minutes."]}}